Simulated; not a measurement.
{"subject": "A step of wet etching: the Ge–Ge bond of Ge(OH)₃–GeH₃, attacked in water by F⁻, with 3 further water molecules", "context": "The cluster is a free molecule that stands for one site of germanium, with no lattice to hold it. The etchant is met in ammonium fluoride and buffered HF. Clusters and etchants are crossed systematically, so this needn't be a workable etch, and one step's rate isn't a film's etch rate.", "cluster_smiles": "[OH][Ge:1]([OH])([OH])[GeH3:2]", "etchant_smiles": "[F-:3]", "numbered_atoms": "1 is the centre, 2 leaves it, and 3 or an atom like it attacks. Protons on N, O, S and halogens are free to move, so the names are of the starting forms.", "total_charge": -1, "method": {"search": "A learned potential (OrbMol-v2), with a correction for the solvent that we fitted to DFT, searched at random for the complexes, intermediates and saddles, with protons passing directly or by way of the other molecules. It kept only paths on which the named etchant breaks the named bond, though a water may bind the centre too, and which leave the cluster's other bonds whole. So an attack by another of the molecules, on another bond or on a capping group may be faster. Most of that search ran on a quicker network that we taught to copy the potential, which then refined the lowest. All structures are closed shells, so no path by way of radicals, or of the solid's own electrons and holes, was searched.", "structures_and_vibrations": "B3LYP-D4 in PySCF, in a C-PCM continuum of water with SMD's radii (but at least 2 Å for metals), then converged the lowest candidates, followed each saddle downhill to both its ends by relaxations in short steps, and gave the vibrations, by differences of its forces. Its basis is def2-SVP on H to F, and def2-TZVP on heavier atoms without the main groups' f functions, with diffuse functions on N, chalcogens and halogens. Every structure, vibration and energy here is from DFT or beyond. ", "energies": "Final energies are single points by PySCF, in the def2-TZVPD basis with density fitting, in SMD's continuum of water at 25 °C, with SMD18's radii for Br and I and at least 2 Å for each metal. Elements past Kr have def2's scalar-relativistic core potentials, and there is no other relativity, no spin–orbit coupling and no counterpoise correction. The second continuum is C-PCM, with 1.2 times the van der Waals radii (1.32 Å for H, and at least 2.4 Å for metals) and no surface tensions. The values in a vacuum are on the same structures. There most ions with two or more negative charges don't bind their last electrons, which only the basis holds in. CCSD(T) is a composite estimate of its basis limit in a vacuum, with ωB97M-V's solvation energy added: Hartree–Fock in quadruple zeta, MP2's correlation extrapolated from triple and quadruple zeta (both by PySCF), and Psi4's DLPNO-CCSD(T) less its local MP2 in triple zeta, with its normal cut-offs, but for a tight one on pairs and looser ones on triples. The bases are jun-cc-pV(n+d)Z for H, B to F and Al to Cl, cc-pwCVnZ for the d block, and aug-cc-pwCVnZ less its highest diffuse shell for the heavier p block, with core potentials from Cu on. The d block's outer cores and the heavier p block's d shells are correlated, and other cores are frozen. On 14 small reactions of ours, the local approximation was 0.014 eV (0.6% of their mean size) from canonical CCSD(T) on average, and at most 0.04 eV (3%), and bound every complex a little too weakly.", "charges_and_bond_orders": "Charges, Wiberg's bond orders (both in intrinsic atomic orbitals) and frontier levels are ωB97M-V's in SMD. Atoms are numbered by their lines in that point's own structure, and angles are in degrees.", "free_energies": "A free energy adds to each method's energy the zero-point and thermal terms of a rigid rotor and harmonic oscillator, with Grimme's free-rotor entropy for soft modes, at 1 mol/L. Each state is the lowest arrangement that was found for it, with no symmetry number or entropy of conformers, so values are for one bond. Changes of conformer and of hydrogen bonds, the moves of protons away from an intermediate's centre or within the reactants' and products' complexes, and a metal's uptake of water are all taken to be fast.", "barriers_and_rates": "The barrier is the largest rise in free energy along the path, from the separate reactants, their complex, or any intermediate that is reached before that rise's top. B3LYP-D4, with estimated thermal terms, judges which minima off the path are so reached. But where such a minimum seemed deep enough to raise the barrier, and its way in lay within about 30 kJ/mol of that top, ωB97M-V at 25 °C settles it for all methods. Every method's barrier is along the path that is lowest by ωB97M-V, which needn't be its own lowest. Rates are Eyring's, with no tunnelling or recrossing. The continuum is that of pure water at 25 °C at every temperature, which is a rough stand-in for a hot or concentrated bath, and its own entropy is counted in the energy. Bringing molecules together costs a gas's entropy here, so a barrier from the separate reactants probably grows too fast with temperature, by roughly 15 kJ/mol in 100 K, and these rates give no reliable activation energy."}, "known_errors": "These calculations missed their check against measurements, in every method. On 31 measured rates of molecules in water, ωB97M-V's barriers are 13 kJ/mol (17%) off on average, which is over a hundredfold in rate. It orders 49 of 53 clearly different pairs of molecules' rates rightly, but its differences are about as far off as the measured ones are large. Against 19 etch rates of Si, Ge and their compounds, each taken as one site's barrier, it's 27 kJ/mol (30%) off, and orders only 16 of 21 clear pairs rightly, so it doesn't predict selectivities. Its 22 activation energies are 30 kJ/mol (51%) too low on average. No molecule tested an oxidation, fluoride's attack on Si, or any bond of Si or Ge but Si–O, and nothing tested HfO₂, ZrO₂, a low-k film or any III–V compound but AlN. For bonds of Ge, ωB97M-V rightly makes SiGe slower than Si in TMAH, but with a barrier 40 kJ/mol (46%) too high. That of Ge in H₂O₂ is 57 (83%) too high, which wrongly makes it slower than Si there, though it really etches far faster. In our own tests, three new searches in place of the one, with an earlier and less thorough way of following them up, moved 102 barriers by 4 kJ/mol (6%) on average, 13 of them by over 10, and by at most 26. Converging and vibrating the structures again in a triple-zeta basis on every atom moved 21 smaller cases' barriers by 1.2 kJ/mol (1.4%) on average, and by at most 4. The forces leave out the grid's response. Adding it, on a finer grid, moved 34 structures' free energies by 0.3 kJ/mol on average (0.4% of a typical barrier), and by at most 3.", "separate_reactants": {"about": "The zero of every level is the cluster alone at 1 mol/L, and the etchant together with its waters at 1 mol/L, each in the continuum.", "cluster": {"centre": "Ge2", "centre's_charge": 1.37, "centre's_neighbours": [{"atoms": "Ge2–Ge5", "group": "GeH₃, which leaves", "length_ang": 2.442, "bond_order": 0.9, "charge": 0.26}, {"atoms": "Ge2–O1", "group": "OH", "length_ang": 1.804, "bond_order": 0.75, "charge": -0.89, "hydrogen_bonds_accepted": 0, "angle_from_the_leaving_atom": 117}, {"atoms": "Ge2–O3", "group": "OH", "length_ang": 1.799, "bond_order": 0.76, "charge": -0.88, "hydrogen_bonds_accepted": 0, "angle_from_the_leaving_atom": 117}, {"atoms": "Ge2–O4", "group": "OH", "length_ang": 1.813, "bond_order": 0.73, "charge": -0.89, "hydrogen_bonds_accepted": 0, "angle_from_the_leaving_atom": 114}], "highest_filled_eV": -9.989, "lowest_empty_eV": 0.733}, "etchant_with_its_waters": {"molecules": "F⁻ + 3 H₂O", "highest_filled_eV": -11.043, "imaginary_modes_counted_as_real_per_cm": ["44i"]}}, "mechanism": "associative: the centre takes a new group, and the bond breaks afterwards", "lowest_path_found": [{"point": "the reactants' complex", "molecules": "Ge₂H₆O₃ + F⁻ + 3 H₂O", "free_energy_at_25_C_kJ_per_mol": {"ωB97M-V": 27.7, "PBE0-D3(BJ)": 24.1, "r²SCAN-D4": 19.3, "LC-ωPBE-D3(BJ)": 32.2, "ωB97M-V in C-PCM": 13.8}, "energy_without_thermal_terms_by_ωB97M-V_kJ_per_mol": -53.6, "centre": "Ge2", "centre's_charge": 1.32, "centre's_neighbours": [{"atoms": "Ge2–Ge5", "group": "GeH₃, which leaves", "length_ang": 2.426, "bond_order": 0.94, "charge": 0.28}, {"atoms": "Ge2–O1", "group": "OH", "length_ang": 1.804, "bond_order": 0.77, "charge": -0.91, "hydrogen_bonds_accepted": 0, "angle_from_the_leaving_atom": 112}, {"atoms": "Ge2–O3", "group": "OH", "length_ang": 1.797, "bond_order": 0.78, "charge": -0.93, "hydrogen_bonds_accepted": 0, "angle_from_the_leaving_atom": 111}, {"atoms": "Ge2–O4", "group": "OH", "length_ang": 1.806, "bond_order": 0.76, "charge": -0.92, "hydrogen_bonds_accepted": 0, "angle_from_the_leaving_atom": 110}]}, {"point": "saddle 1", "what": "Between the two ends of its descents, Ge2–F6 forms.", "unstable_mode_per_cm": "58i", "that_mode_mostly_changes": ["Ge2–F6"], "free_energy_at_25_C_kJ_per_mol": {"ωB97M-V": 32.7, "PBE0-D3(BJ)": 38.9, "r²SCAN-D4": 28.0, "LC-ωPBE-D3(BJ)": 42.1, "ωB97M-V in C-PCM": 23.2}, "energy_without_thermal_terms_by_ωB97M-V_kJ_per_mol": -46.1, "note": "By ωB97M-V, with the thermal terms, it lies under a neighbouring minimum, and so is no barrier from that side.", "centre": "Ge2", "centre's_charge": 1.34, "centre's_neighbours": [{"atoms": "Ge2–Ge5", "group": "GeH₃, which leaves", "length_ang": 2.427, "bond_order": 0.91, "charge": 0.26}, {"atoms": "Ge2–O1", "group": "OH", "length_ang": 1.835, "bond_order": 0.69, "charge": -0.92, "hydrogen_bonds_accepted": 0, "angle_from_the_leaving_atom": 103}, {"atoms": "Ge2–O3", "group": "OH", "length_ang": 1.803, "bond_order": 0.75, "charge": -0.9, "hydrogen_bonds_accepted": 0, "angle_from_the_leaving_atom": 121}, {"atoms": "Ge2–O4", "group": "OH", "length_ang": 1.817, "bond_order": 0.72, "charge": -0.9, "hydrogen_bonds_accepted": 0, "angle_from_the_leaving_atom": 120}, {"atoms": "Ge2–F6", "group": "F", "length_ang": 2.451, "bond_order": 0.14, "charge": -0.68, "hydrogen_bonds_accepted": 2, "angle_from_the_leaving_atom": 78}]}, {"point": "intermediate 1", "what": "an adduct", "molecules": "Ge₂H₆O₃F⁻ + 3 H₂O", "free_energy_at_25_C_kJ_per_mol": {"ωB97M-V": 36.2, "PBE0-D3(BJ)": 40.3, "r²SCAN-D4": 30.1, "LC-ωPBE-D3(BJ)": 45.9, "ωB97M-V in C-PCM": 15.6}, "energy_without_thermal_terms_by_ωB97M-V_kJ_per_mol": -43.3, "centre": "Ge2", "centre's_charge": 1.38, "centre's_neighbours": [{"atoms": "Ge2–Ge5", "group": "GeH₃, which leaves", "length_ang": 2.437, "bond_order": 0.89, "charge": 0.23}, {"atoms": "Ge2–O1", "group": "OH", "length_ang": 1.835, "bond_order": 0.68, "charge": -0.86, "hydrogen_bonds_accepted": 1, "angle_from_the_leaving_atom": 121}, {"atoms": "Ge2–O3", "group": "OH", "length_ang": 1.832, "bond_order": 0.69, "charge": -0.85, "hydrogen_bonds_accepted": 1, "angle_from_the_leaving_atom": 123}, {"atoms": "Ge2–O4", "group": "OH", "length_ang": 1.899, "bond_order": 0.57, "charge": -0.89, "hydrogen_bonds_accepted": 1, "angle_from_the_leaving_atom": 101}, {"atoms": "Ge2–F6", "group": "F", "length_ang": 1.982, "bond_order": 0.38, "charge": -0.7, "hydrogen_bonds_accepted": 0, "angle_from_the_leaving_atom": 88}]}, {"point": "saddle 2", "what": "Between the two ends of its descents, Ge2–Ge5 breaks.", "unstable_mode_per_cm": "87i", "that_mode_mostly_changes": ["Ge2–Ge5"], "free_energy_at_25_C_kJ_per_mol": {"ωB97M-V": 124.4, "PBE0-D3(BJ)": 123.8, "r²SCAN-D4": 116.5, "LC-ωPBE-D3(BJ)": 146.9, "ωB97M-V in C-PCM": 102.2}, "energy_without_thermal_terms_by_ωB97M-V_kJ_per_mol": 51.2, "centre": "Ge2", "centre's_charge": 1.78, "centre's_neighbours": [{"atoms": "Ge2–Ge5", "group": "GeH₃, which leaves", "length_ang": 3.451, "bond_order": 0.13, "charge": -0.34}, {"atoms": "Ge2–O1", "group": "OH", "length_ang": 1.777, "bond_order": 0.78, "charge": -0.87, "hydrogen_bonds_accepted": 0, "angle_from_the_leaving_atom": 73}, {"atoms": "Ge2–O3", "group": "OH", "length_ang": 1.771, "bond_order": 0.77, "charge": -0.85, "hydrogen_bonds_accepted": 1, "angle_from_the_leaving_atom": 84}, {"atoms": "Ge2–O4", "group": "OH", "length_ang": 1.76, "bond_order": 0.82, "charge": -0.88, "hydrogen_bonds_accepted": 0, "angle_from_the_leaving_atom": 86}, {"atoms": "Ge2–F6", "group": "F", "length_ang": 1.783, "bond_order": 0.58, "charge": -0.6, "hydrogen_bonds_accepted": 0, "angle_from_the_leaving_atom": 170}]}, {"point": "intermediate 2", "what": "an intermediate with the bond broken and a new group on the centre", "molecules": "GeH₃O₃F + GeH₃⁻ + 3 H₂O", "free_energy_at_25_C_kJ_per_mol": {"ωB97M-V": 117.7, "PBE0-D3(BJ)": 115.8, "r²SCAN-D4": 106.7, "LC-ωPBE-D3(BJ)": 138.8, "ωB97M-V in C-PCM": 97.6}, "energy_without_thermal_terms_by_ωB97M-V_kJ_per_mol": 45.4, "centre": "Ge2", "centre's_charge": 1.82, "centre's_neighbours": [{"atoms": "Ge2–Ge5", "group": "GeH₃, which leaves", "length_ang": 4.223, "bond_order": 0, "charge": -0.37}, {"atoms": "Ge2–O1", "group": "OH", "length_ang": 1.768, "bond_order": 0.79, "charge": -0.86, "hydrogen_bonds_accepted": 1, "angle_from_the_leaving_atom": 47}, {"atoms": "Ge2–O3", "group": "OH", "length_ang": 1.758, "bond_order": 0.82, "charge": -0.89, "hydrogen_bonds_accepted": 0, "angle_from_the_leaving_atom": 155}, {"atoms": "Ge2–O4", "group": "OH", "length_ang": 1.76, "bond_order": 0.81, "charge": -0.89, "hydrogen_bonds_accepted": 0, "angle_from_the_leaving_atom": 75}, {"atoms": "Ge2–F6", "group": "F", "length_ang": 1.765, "bond_order": 0.62, "charge": -0.58, "hydrogen_bonds_accepted": 0, "angle_from_the_leaving_atom": 97}]}, {"point": "saddle 3", "what": "Between the two ends of its descents, H10 moves from O1 to Ge5.", "unstable_mode_per_cm": "1333i", "that_mode_mostly_changes": ["O1–H10", "Ge5–H10"], "free_energy_at_25_C_kJ_per_mol": {"ωB97M-V": 131.1, "PBE0-D3(BJ)": 124.5, "r²SCAN-D4": 108.9, "LC-ωPBE-D3(BJ)": 144.7, "ωB97M-V in C-PCM": 112.5}, "energy_without_thermal_terms_by_ωB97M-V_kJ_per_mol": 70.0, "centre": "Ge2", "centre's_charge": 1.79, "centre's_neighbours": [{"atoms": "Ge2–Ge5", "group": "GeH₃, which leaves", "length_ang": 4.095, "bond_order": 0, "charge": -0.11}, {"atoms": "Ge2–O1", "group": "OH", "length_ang": 1.735, "bond_order": 0.92, "charge": -0.93, "hydrogen_bonds_accepted": 1, "angle_from_the_leaving_atom": 44}, {"atoms": "Ge2–O3", "group": "OH", "length_ang": 1.763, "bond_order": 0.81, "charge": -0.89, "hydrogen_bonds_accepted": 0, "angle_from_the_leaving_atom": 131}, {"atoms": "Ge2–O4", "group": "OH", "length_ang": 1.791, "bond_order": 0.72, "charge": -0.85, "hydrogen_bonds_accepted": 1, "angle_from_the_leaving_atom": 70}, {"atoms": "Ge2–F6", "group": "F", "length_ang": 1.775, "bond_order": 0.6, "charge": -0.59, "hydrogen_bonds_accepted": 0, "angle_from_the_leaving_atom": 126}], "other_changing_bonds": [{"atoms": "O1–H10", "length_ang": 1.253, "bond_order": 0.37}, {"atoms": "Ge5–H10", "length_ang": 1.84, "bond_order": 0.56}]}, {"point": "the products' complex", "molecules": "GeH₄O₄F⁻ + GeH₄ + 2 H₂O", "free_energy_at_25_C_kJ_per_mol": {"ωB97M-V": 13.2, "PBE0-D3(BJ)": 31.7, "r²SCAN-D4": 10.9, "LC-ωPBE-D3(BJ)": 21.9, "ωB97M-V in C-PCM": -2.8}, "energy_without_thermal_terms_by_ωB97M-V_kJ_per_mol": -53.3, "centre": "Ge2", "centre's_charge": 1.75, "centre's_neighbours": [{"atoms": "Ge2–Ge5", "group": "GeH₄, which leaves", "length_ang": 4.3, "bond_order": 0, "charge": 0.38}, {"atoms": "Ge2–O1", "group": "OH", "length_ang": 1.805, "bond_order": 0.72, "charge": -0.89, "hydrogen_bonds_accepted": 0}, {"atoms": "Ge2–O3", "group": "OH", "length_ang": 1.811, "bond_order": 0.71, "charge": -0.9, "hydrogen_bonds_accepted": 0}, {"atoms": "Ge2–O4", "group": "OH", "length_ang": 1.819, "bond_order": 0.68, "charge": -0.86, "hydrogen_bonds_accepted": 1}, {"atoms": "Ge2–F6", "group": "F", "length_ang": 1.903, "bond_order": 0.45, "charge": -0.67, "hydrogen_bonds_accepted": 0}, {"atoms": "Ge2–O9", "group": "OH", "length_ang": 1.863, "bond_order": 0.59, "charge": -0.88, "hydrogen_bonds_accepted": 1}], "imaginary_modes_counted_as_real_per_cm": ["13i"]}], "barrier": {"at_25_C_kJ_per_mol": {"ωB97M-V": 131.1, "PBE0-D3(BJ)": 124.5, "r²SCAN-D4": 116.5, "LC-ωPBE-D3(BJ)": 146.9, "ωB97M-V in C-PCM": 112.5}, "range_over_the_methods_kJ_per_mol": 34.4, "that_range_as_percent_of_ωB97M-V's_barrier": 26, "by_ωB97M-V_it_runs": "from the separate reactants to saddle 3", "its_parts_by_ωB97M-V_kJ_per_mol": {"energy_in_a_vacuum": -75.2, "the_continuum": 145.2, "zero_point_energy": -1.2, "thermal_enthalpy": -5.7, "minus_T_times_entropy": 68.0}, "the_same_rise_by_the_structures'_B3LYP-D4_kJ_per_mol": 144.1}, "rates": [{"celsius": 25, "barrier_by_ωB97M-V_kJ_per_mol": 131.1, "log10_of_the_rate_per_second_with_1_mol_per_L_of_etchant": {"ωB97M-V": -10.2, "PBE0-D3(BJ)": -9.0, "r²SCAN-D4": -7.6, "LC-ωPBE-D3(BJ)": -12.9, "ωB97M-V in C-PCM": -6.9}, "log10_of_the_dilute_rate_constant_from_the_separate_reactants_by_ωB97M-V_L_per_mol_s": -10.2}, {"celsius": 80, "barrier_by_ωB97M-V_kJ_per_mol": 143.1, "log10_of_the_rate_per_second_with_1_mol_per_L_of_etchant": {"ωB97M-V": -8.3, "PBE0-D3(BJ)": -7.3, "r²SCAN-D4": -6.1, "LC-ωPBE-D3(BJ)": -10.6, "ωB97M-V in C-PCM": -5.5}}], "net_reaction": {"about": "That bond's reaction with the neutral reagent, between separate molecules in the continuum with no explicit water, each at 1 mol/L but for water, which is pure. Against eight measured equilibria, ωB97M-V's net reactions are 28 kJ/mol (109%) too favourable for the four in which HF replaces a borate's OH, and 6 (47%) off on average for the rest. Against the NBS tables (Wagman et al., J. Phys. Chem. Ref. Data 11, Suppl. 2, 1982), ωB97M-V in SMD hydrates a lone HF 14 kJ/mol (43%) too weakly, and a water 4 kJ/mol (16%) too strongly, which by itself makes the side with HF too high.", "smiles": "F + [OH][Ge]([OH])([OH])[GeH3] >> [GeH4] + [OH][Ge]([OH])([OH])[F]", "free_energy_at_25_C_kJ_per_mol": {"ωB97M-V": -31.4, "PBE0-D3(BJ)": -20.1, "r²SCAN-D4": -33.6, "LC-ωPBE-D3(BJ)": -30.4, "CCSD(T)": -25.2, "ωB97M-V in C-PCM": -37.9}, "energy_without_thermal_terms_by_ωB97M-V_kJ_per_mol": -22.8}, "other_saddles_or_held_points": {"about": "These are the structures' own B3LYP-D4 energies, with no thermal terms, above the reactants' complex. None is on the paths above.", "list": [{"between": ["the reactants' complex", "intermediate 2"], "is_a_saddle": true, "energy_kJ_per_mol": 153.0, "changing_bonds_ang": ["Ge–Ge 3.35"]}, {"between": ["the products' complex", "an intermediate with the bond broken and a new group on the centre"], "is_a_saddle": true, "energy_kJ_per_mol": 153.6, "changing_bonds_ang": ["Ge–H 1.95", "O–H 1.16"]}, {"between": ["intermediate 1", "an intermediate with the bond broken and a new group on the centre"], "is_a_saddle": true, "energy_kJ_per_mol": 158.9, "changing_bonds_ang": ["Ge–Ge 3.28", "Ge–O 2.04"]}]}, "starts_in_the_search": 8376, "series": ["Ge–GeH₃, with OH or GeH₃ on the centre, in which what changes is the number of GeH₃ groups on the centre", "Ge–GeH₃, with H or OH on the centre, in which what changes is the number of OH groups on the centre", "Ge–GeH₃, with OH or F on the centre, in which what changes is the number of F groups on the centre", "M(OH)₃–M′H₃, in which what changes is the elements M and M′", "Ge(OH)₃–GeH₃ with each etchant"], "structures_ang": {"the separate cluster": ["O -0.567 -2.142 0.263", "Ge 0.351 -0.594 0.139", "O 1.337 -0.820 1.627", "O 1.568 -0.811 -1.187", "Ge -0.968 1.454 -0.036", "H -1.269 -2.207 -0.403", "H 1.903 -0.053 1.808", "H 1.298 -0.361 -2.004", "H -2.002 1.441 1.099", "H -1.651 1.455 -1.410", "H -0.002 2.638 0.104"], "the reactants' complex": ["O -0.731 -0.091 2.069", "Ge 0.869 -0.203 1.243", "O 0.804 -1.572 0.080", "O 1.121 1.326 0.315", "Ge 2.674 -0.493 2.838", "F -1.399 -1.803 -1.271", "O -0.743 -0.211 -3.180", "O -0.943 1.864 -1.452", "O -2.583 0.111 0.049", "H -1.462 -0.002 1.402", "H -0.059 -1.644 -0.425", "H 0.385 1.529 -0.313", "H 2.740 0.749 3.739", "H 2.390 -1.747 3.678", "H 3.990 -0.658 2.062", "H 0.174 -0.406 -3.425", "H -0.979 -0.887 -2.476", "H -1.009 2.728 -1.885", "H -0.837 1.194 -2.179", "H -2.208 -0.662 -0.457", "H -2.194 0.881 -0.414"], "saddle 1": ["O -0.224 1.888 2.830", "Ge -0.345 0.729 1.413", "O 0.669 1.664 0.250", "O -2.105 0.971 1.037", "Ge 0.430 -1.376 2.338", "F -0.764 -0.821 -0.439", "O -1.458 0.399 -2.628", "O 1.417 -1.769 -1.470", "O 1.314 0.865 -2.430", "H -0.474 2.792 2.582", "H 0.808 1.258 -0.633", "H -2.319 0.348 0.322", "H 0.841 -1.161 3.808", "H -0.706 -2.407 2.265", "H 1.644 -1.865 1.534", "H -1.980 1.175 -2.373", "H -1.264 -0.073 -1.771", "H 2.046 -1.900 -0.744", "H 1.528 -0.064 -2.190", "H 0.365 0.816 -2.679", "H 0.576 -1.468 -1.024"], "intermediate 1": ["O 0.800 -1.431 1.115", "Ge 1.115 0.054 0.084", "O -0.011 1.462 0.411", "O -0.113 -0.529 -1.242", "Ge 3.144 0.268 -1.250", "F 2.155 0.736 1.627", "O -2.704 1.830 0.324", "O -2.746 -0.797 -0.664", "O -1.855 -2.046 1.696", "H 1.326 -1.349 1.927", "H -1.718 1.730 0.339", "H 0.259 -1.263 -1.753", "H 2.937 -0.265 -2.681", "H 3.543 1.755 -1.322", "H 4.286 -0.519 -0.578", "H -2.923 0.117 -0.351", "H -2.876 2.512 -0.343", "H -1.790 -0.748 -0.932", "H 0.365 1.977 1.142", "H -0.903 -1.847 1.542", "H -2.290 -1.648 0.909"], "saddle 2": ["O 2.766 -1.018 0.062", "Ge 1.873 0.516 -0.023", "O 0.668 0.872 1.226", "O 1.514 1.219 -1.596", "Ge -0.332 -1.995 -0.883", "F 3.217 1.578 0.470", "O -1.633 2.155 0.437", "O -1.126 1.354 -2.140", "O -0.174 -1.264 2.621", "H 2.117 -1.698 -0.228", "H 0.384 0.075 1.756", "H 0.539 1.231 -1.815", "H -0.396 -3.444 -1.550", "H -1.310 -2.370 0.335", "H -1.498 -1.380 -1.792", "H -0.801 1.744 0.773", "H -1.521 3.107 0.580", "H -1.411 1.694 -1.255", "H -1.374 0.411 -2.123", "H -0.620 -1.755 1.903", "H -0.883 -1.031 3.241"], "intermediate 2": ["O 0.625 0.898 -1.028", "Ge 1.331 1.298 0.543", "O 0.606 2.761 1.193", "O 1.429 -0.057 1.663", "Ge 1.487 -2.149 -1.892", "F 3.013 1.781 0.320", "O -0.586 -1.774 1.135", "O -2.053 2.364 1.442", "O -1.980 0.203 -0.268", "H -0.193 -2.326 0.432", "H -0.382 2.665 1.303", "H 0.694 -0.717 1.503", "H 0.727 -3.180 -0.920", "H 1.153 -2.966 -3.223", "H 2.925 -2.809 -1.670", "H -2.163 1.607 0.818", "H 0.945 -0.009 -1.362", "H -2.572 3.087 1.056", "H -1.191 -1.167 0.651", "H -2.651 0.026 -0.944", "H -1.163 0.464 -0.751"], "saddle 3": ["O 0.014 -1.584 -0.685", "Ge -1.536 -1.247 0.016", "O -2.637 -0.192 -0.870", "O -1.442 -0.606 1.686", "Ge 2.372 -0.757 1.136", "F -2.480 -2.745 0.141", "O 0.722 0.303 -2.539", "O -0.283 1.976 1.312", "O -1.137 2.003 -1.353", "H 0.975 -1.292 0.065", "H -2.171 0.663 -1.096", "H -0.770 -1.070 2.214", "H 3.864 -1.012 0.702", "H 2.439 0.798 1.414", "H 2.419 -1.290 2.619", "H 0.467 -0.440 -1.934", "H 0.454 0.012 -3.423", "H 0.667 1.768 1.317", "H -0.709 1.124 1.548", "H -0.437 1.505 -1.837", "H -0.791 2.083 -0.433"], "the products' complex": ["O 0.590 -1.428 -1.050", "Ge 1.452 -0.643 0.328", "O 3.021 -1.292 0.958", "O 0.824 0.905 1.046", "Ge -0.827 1.744 -2.428", "F 2.435 0.398 -0.926", "O -2.218 -1.684 1.171", "O -1.916 1.102 1.544", "O 0.458 -1.699 1.497", "H 0.866 -1.008 -1.879", "H 3.754 -0.863 0.489", "H 1.154 1.656 0.528", "H -1.573 2.699 -3.380", "H -1.844 0.846 -1.707", "H 0.145 0.874 -3.244", "H -2.604 -2.171 1.914", "H -1.233 -1.743 1.307", "H -2.173 0.160 1.440", "H -0.949 1.086 1.368", "H 0.678 -1.507 2.420", "H -0.040 2.569 -1.397"]}, "run_times": ["search by a learned potential (OrbMol-v2) plus a model of solvation, 3 runs (10 to 21 atoms): 94 to 885 s each on 16 vCPUs (AMD EPYC, Intel Xeon).", "convergence of saddles, with the descents to their ends, by B3LYP-D4 in C-PCM water, in PySCF, 8 runs (21 atoms): 179 to 1,117 s each on 8 vCPUs (AMD EPYC, Intel Xeon).", "relaxation of the lowest candidates by B3LYP-D4 in C-PCM water, in PySCF, 4 runs (21 atoms): 222 to 338 s each on 8 vCPUs (AMD EPYC, Intel Xeon).", "vibrations by B3LYP-D4 in C-PCM water, in PySCF, 7 runs (21 atoms): 432 to 679 s each on 16 vCPUs (AMD EPYC, Intel Xeon).", "relaxation of the lowest candidates by B3LYP-D4 in C-PCM water, in PySCF, 5 runs (2 to 11 atoms): 12 to 149 s each on 4 vCPUs (AMD EPYC, Intel Xeon).", "vibrations by B3LYP-D4 in C-PCM water, in PySCF, 5 runs (2 to 11 atoms): 7 to 210 s each on 4 vCPUs (AMD EPYC, Intel Xeon).", "search by a learned potential (OrbMol-v2) plus a model of solvation, 3 runs (2 to 8 atoms): 11 to 182 s each on 4 vCPUs (AMD EPYC).", "def2-TZVPD single points in PySCF, in four functionals in SMD water, and in ωB97M-V also in C-PCM and a vacuum, 12 runs (2 to 21 atoms): 11 to 629 s each on 4 vCPUs (AMD EPYC, Intel Xeon)."]}